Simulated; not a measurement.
{"what": "Modifying a surface, as before an etch: NH₂ replaced by F, on β-Si₃N₄(10-10) with 4.5 NH₂ and 4.5 NH per nm²", "coverage": "1 exchange in the cell, which is 0.8 per nm², or 1/6 for each (1×1) cell of the unreconstructed face", "series": "The coverage changes, through 1, 2, 4 and 6 in the cell.", "method": "Plane-wave PAW DFT in our DFT code, with a smooth cutoff centred on 570 eV, a Γ-centred 2×2 mesh, a dipole correction, and Gaussian smearing of 0.02 eV, extrapolated to zero. Slabs and gases were relaxed in r²SCAN+rVV10. RPBE, rev-vdW-DF2 and HSE06 are single points on the r²SCAN+rVV10 structures and lattice, and of those only rev-vdW-DF2 has dispersion. The cell keeps the untreated lattice, so a modified layer can be strained. Energies have no zero-point, thermal or spin–orbit terms, and none is a barrier. Each slab's energy had a search for lower electronic states, spin-polarised ones included (a lighter one in HSE06). Each gas is the lowest of a few shapes, in each functional's own lowest spin, which needn't be the measured ground state.", "starting_surface": "H₃₀N₅₄Si₃₆, over 132.4 Å². The slab was cut from the bulk crystal, with six planes of Si. Its lowest layers are held at the bulk's places, and their cut bonds are capped with H. Its top was annealed with the learned potential PET-MAD-S 1.6, and r²SCAN+rVV10 then chose among several forms.", "search": "Basin hopping with short anneals, on the learned potentials PET-MAD-XS and PET-MAD-S (1.6), which have no spin, tried 3,792 structures, with the added atoms on the surface, in its bonds and beneath it. The lowest structures with other added elements were also tried here, first on a learned potential. The surface's own atoms could move, but none was added or lost beyond the exchange, which fixes only the net composition. A structure didn't count if a molecule had come off (but for a hydride that hydrogen bonds hold), if two like added atoms had bonded, if one lay among the held atoms, or if it stood over 6 Å above the starting top. DFT calculated 7 of them and relaxed 7, with PET-MAD-S choosing the optimiser's steps. The lowest in this cell needn't be the real surface's form, nor one that it can reach.", "known_errors": "This surface's values haven't been checked against measurements. On elemental metals, r²SCAN+rVV10 overbound 14 measured adatoms by a mean 12% of their bonds (0.41 eV), and RPBE erred by 5%. Against nine measured enthalpies of reactions among main-group gases, the bare electronic energies were off by a mean 2% (0.16 eV) in r²SCAN+rVV10, 8% in RPBE, 5% in rev-vdW-DF2 and 2% in HSE06. Against four of tungsten's fluorides, which also lack spin–orbit coupling, r²SCAN+rVV10 overbound by a mean 7% (0.9 eV). Removal energies haven't been checked against measurements, and aren't etch rates. They can jump by several eV between coverages, with how well the hole heals. Of about 1,600 whose remaining atoms another calculation also reached, a fifth were over 10% lower with the rest in its lowest known form. RPBE's removal energies can be far below the others'. In one test each on Si, TiN and HfO₂, relaxing the slabs in RPBE at its own volume raised them by 1, 5 and 19% (up to 0.65 eV), which closed under a fifth of that difference. A second search, twice as hard and from another seed, ended over 0.05 eV a cell above or below the first in 3 of 78 plain overlayers, and in 33 of 76 rebuilt layers. Those 33 differed by a median 3% of the mean reaction energy (0.04 eV), and four by over 10%. On the same structures and one k-point, VASP differed from our DFT code by a mean 0.7% in both 173 reaction energies (0.01 eV) and 100 removal energies (0.03 eV).", "lowest_structure_in_r²SCAN+rVV10": "The added atoms lie on the surface, and break none of its back bonds.", "reaction_energies_eV (negative is downhill)": [{"reaction": "NH₂(surface) + HF(g) → F(surface) + NH₃(g)", "mean_from_the_starting_surface": {"r²SCAN+rVV10": -1.16, "RPBE": -1.2, "rev-vdW-DF2": -1.06, "HSE06": -1.15}, "methods_on_its_sign": "they agree"}, {"reaction": "NH₂(surface) + 1/2 F₂(g) → F(surface) + 1/2 N₂(g) + H₂(g)", "mean_from_the_starting_surface": {"r²SCAN+rVV10": -2.98, "RPBE": -3.09, "rev-vdW-DF2": -2.93, "HSE06": -2.95}, "methods_on_its_sign": "they agree"}], "the_modified_layer": {"about": "All in r²SCAN+rVV10, as means over each group. For the surface's own atoms, two numbers are the values before and after the modification. Bonds are judged by distance. A back bond joins two of the starting surface's atoms, other than H and terminal groups, and counts as broken once it's 25% longer or another atom has gone into it. ICOHP (more negative for a stronger covalent bond, and not a bond energy) and the bond order ICOBI come from our DFT code's own, still provisional projection, and compare only between bonds of the same elements. Bader's charges are left out where their basins are in doubt. Löwdin's depend on the projection, and show only trends.", "added_atoms": [{"atoms": "1 F, bonded to 1 Si", "height_over_those_Å": 1.61, "Bader_charge_e": -0.89, "Löwdin_charge_e": -0.5, "F–Si": {"length_Å": 1.617, "ICOHP_eV": -8.21, "ICOBI": 0.59}}], "lowest_and_highest_added_atom_over_the_starting_top_Å": [-0.72, -0.72], "mean_distance_to_the_nearest_like_added_atom_Å": {"F": 11.56}, "the_surface's_atoms": [{"atoms": "1 Si, bonded to 1 F of the added atoms", "rise_Å": -0.1, "Bader_charge_e": [3.21, 3.25], "change_of_Löwdin_charge_e": 0.12, "back_bonds_an_atom": {"before": 3.0, "kept": 3.0}, "kept_back_bonds": {"to": "N", "length_Å": [1.733, 1.71], "ICOHP_eV": [-8.15, -8.57], "ICOBI": [0.793, 0.833]}}], "broken_back_bonds_in_the_cell": 0}, "levels_eV": {"about": "The edges are the highest filled and lowest empty levels on the mesh, from the vacuum over the top face. The whole slab's are often states of its untreated back, so the upper half's take only levels with a third or more of their weight above about the starting slab's middle, and can jump by 1 eV or more as a level crosses that share. They are a thin slab's, which may be surface states, and aren't the bulk's ionisation energy or electron affinity.", "edges": {"r²SCAN+rVV10": {"before": {"whole_slab": [-4.79, -0.71], "upper_half": [-4.79, -0.71]}, "after": {"whole_slab": [-4.99, -0.73], "upper_half": [-4.99, -0.73]}}, "HSE06": {"before": {"whole_slab": [-5.43, -0.76], "upper_half": [-5.43, -0.76]}, "after": {"whole_slab": [-5.64, -0.77], "upper_half": [-5.64, -0.77]}}}, "rise_of_the_vacuum_level_over_the_held_atoms'_potential": {"r²SCAN+rVV10": 0.21, "RPBE": 0.21, "rev-vdW-DF2": 0.21, "HSE06": 0.23}}, "other_structures": {"others_that_r²SCAN+rVV10_relaxed_to_within_0.01_to_0.2_eV_a_cell": 5, "some_with_other_sites_or_bonds (which needn't be the next lowest)": [{"r²SCAN+rVV10_energy_above_this_one_eV_a_cell": 1.15, "added_atoms": "1 F bonded to 1 Si, with at least one of those over 0.6 Å above it. Broken bonds of the surface's own: 0."}]}, "structure": {"about": "Relaxed in r²SCAN+rVV10, in Cartesian Å, and without its 60 deepest atoms.", "cell": [[11.558, 0.0, 0.0], [-1.572, 11.451, 0.0], [0.0, 0.0, 29.0]], "added": ["F -0.91 10.96 10.36"], "others": ["H 1.71 9.61 11.10", "H 9.31 1.52 11.09", "H 6.37 5.58 11.08", "H 4.19 7.54 11.07", "H 8.64 3.58 11.07", "H 10.85 0.86 11.00", "H 6.99 3.39 10.98", "H 4.75 5.32 10.96", "H 2.57 7.33 10.96", "H 0.24 8.93 10.89", "N 10.18 1.49 10.59", "N 3.46 7.04 10.57", "N 5.66 5.09 10.56", "N 7.88 3.17 10.55", "N 1.19 8.95 10.54", "H 2.24 2.94 9.18", "H 0.10 4.80 9.15", "H 4.48 0.99 9.15", "H 5.12 10.52 9.14", "H 7.32 8.59 9.13", "H 9.53 6.66 9.11", "Si 10.10 1.57 8.88", "Si 3.52 7.28 8.86", "Si 5.71 5.36 8.85", "Si 7.90 3.45 8.85", "Si 1.31 9.18 8.83", "Si -0.85 11.10 8.75", "N 5.15 6.94 8.38", "N 2.95 8.86 8.38", "N 7.34 5.03 8.37", "N 9.52 3.12 8.36", "N 0.16 1.21 8.34", "N 0.77 10.75 8.33", "N 9.13 7.14 8.31", "N 6.95 9.05 8.31", "N -0.24 5.23 8.31", "N 4.76 10.96 8.31", "N 4.14 1.42 8.30", "N 1.95 3.34 8.30", "N 9.01 0.40 8.16", "N 2.44 6.12 8.15", "N 9.62 9.92 8.15", "N 0.24 8.01 8.15", "N 4.63 4.21 8.14", "N 6.81 2.30 8.14", "Si 7.38 0.73 7.68", "Si 7.98 10.27 7.68", "Si 3.00 4.54 7.67", "Si 0.80 6.44 7.67", "Si 5.18 2.64 7.67", "Si 10.17 8.34 7.67", "Si 3.86 9.89 7.31", "Si 6.04 7.98 7.31", "Si 8.22 6.06 7.31", "Si 10.42 4.16 7.31", "Si 1.06 2.26 7.30", "Si 3.25 0.36 7.30"]}, "run_times": ["r²SCAN+rVV10 relaxation of the starting surface in our DFT code, with other functionals' single points (120 atoms): 302 s on 16 vCPUs (AMD EPYC).", "r²SCAN+rVV10 relaxations of a gas in our DFT code, with other functionals' single points, 5 runs (2 to 4 atoms): 29 to 1,851 s each on 8 vCPUs (AMD EPYC).", "relaxations with the treatment undone, on the learned potential PET-MAD-S (1.6): 515 s on 16 vCPUs (Intel Xeon).", "HSE06 single points in our DFT code, from r²SCAN+rVV10's states, 2 runs (118 to 120 atoms): 30 s each on one H100.", "basin hopping on the learned potentials PET-MAD-XS and PET-MAD-S (1.6), 2 runs (118 atoms): 1,170 to 1,186 s each on 16 vCPUs (AMD EPYC, Intel Xeon).", "r²SCAN+rVV10 relaxations of a coverage's candidates in our DFT code, with other functionals' single points (118 atoms): 4,994 s on 16 vCPUs (Intel Xeon).", "relaxations with a learned potential, and not DFT, 2 runs (118 atoms): 1 s each on one shared H100.", "a look for atoms to remove, on the learned potential PET-MAD-S (1.6): 2 s on 16 vCPUs (AMD EPYC)."]}